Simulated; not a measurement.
{"series": "The electrode's outermost Ti site at interface 1, in a stack of orthorhombic Hf₀.₅Zr₀.₅O₂ between TiN(111) electrodes with 5.6 more O per nm², by what takes it", "what_changes": "what takes it", "about": "These values are gathered from the members' own records, and the series may have further members that aren't given here. A pair of members is compared in the methods that have both. The methods disagree on it if two put it in opposite orders, each by more than any stated margin, and it's otherwise too close to tell if one is within that margin. Signs are counted likewise. A percentage is null where the mean size is within the margin. Agreement between methods doesn't show that they're right.", "quantities": [{"quantity": "the formation energy at the electrode's Fermi level, with atoms from their elements, in eV", "methods_and_checks": ["Plane-wave PAW DFT, with waves that fade out about a cutoff of 510 eV and end at 561, a shifted 2×2×1 k-mesh and 0.2 eV of Gaussian smearing, extrapolated to none. The meta-GGA r²SCAN relaxed all the atoms, and so did the screened hybrid HSE06 for a defect that was put over 3.5 Å into the oxide. The other values, with the meta-GGA LAK's and the GGA PBEsol's, are single points on r²SCAN's structures. Each functional's last run had a search for lower electronic states, and a free spin unless a note says otherwise. A hybrid gives the oxide the widest gap of these, and is the least suited to the metal. Against 10 measured barriers for electrons, in stacks with stoichiometric interfaces, HSE06 was 1.34 eV off on average (42% of their size), mostly too low. That failed our check, as it did no better between like cases than predicting no change. Against 8 measured barriers for electrons, in stacks with oxidised interfaces, HSE06 was 0.80 eV off on average (25% of their size), mostly too low. That failed our check, as it did no better between like cases than predicting no change. A defect's shift of the barrier had the measured sign in 9 of 9 cases in HSE06, as a median over sites, though 7 of those medians were under 0.1 eV. No formation energy or size of a shift was checked. The cell is neutral, so any charge on the defect comes from the electrodes, whose Fermi level sets it. Every value is for this cell's 6.3 × 10¹³ defects per cm², with no correction to a lone defect. Inside the oxide that density favours smaller charges, lowers a positive defect's levels and raises a negative one's. No value has vibrations or temperature. The oxide's first layer at interface 1 is polarised the other way, which makes a head-to-head wall about 5 Å in, with an extra O atom. The Zr atoms at the head-to-head wall can trap electrons, which then count in the charge state of a defect beside them. The site lies in the electrode's outer plane at interface 1, where Ti121 had three N and three O."], "members": [{"member": "Al", "note": "In LAK, r²SCAN and PBEsol the oxide's inner atoms hold a little charge at the Fermi level, in the tails of the electrode's states or in states of their own. The clean oxide has filled states of its own in its gap, 1.1 eV under the Fermi level in r²SCAN. With a free spin HSE06 makes a false magnet of this electrode (0.19 μB on its average atom), so its values here have no spin.", "HSE06": 1.29, "LAK": 1.24, "r²SCAN": 1.3, "PBEsol": 1.42}, {"member": "La", "note": "In LAK, r²SCAN and PBEsol the oxide's inner atoms hold a little charge at the Fermi level, in the tails of the electrode's states or in states of their own. The clean oxide has filled states of its own in its gap, 1.1 eV under the Fermi level in r²SCAN. With a free spin HSE06 makes a false magnet of this electrode (0.19 μB on its average atom), so its values here have no spin.", "HSE06": 2.29, "LAK": 2.89, "r²SCAN": 2.44, "PBEsol": 2.04}, {"member": "Si", "note": "In LAK, r²SCAN and PBEsol the oxide's inner atoms hold a little charge at the Fermi level, in the tails of the electrode's states or in states of their own. The clean oxide has filled states of its own in its gap, 1.1 eV under the Fermi level in r²SCAN. With a free spin HSE06 makes a false magnet of this electrode (0.19 μB on its average atom), so its values here have no spin.", "HSE06": 3.99, "LAK": 4.14, "r²SCAN": 4.03, "PBEsol": 3.64}, {"member": "a vacancy", "note": "In LAK, r²SCAN and PBEsol the oxide's inner atoms hold a little charge at the Fermi level, in the tails of the electrode's states or in states of their own. The clean oxide has filled states of its own in its gap, 1.1 eV under the Fermi level in r²SCAN. With a free spin HSE06 makes a false magnet of this electrode (0.19 μB on its average atom), so its values here have no spin.", "HSE06": 1.04, "LAK": 0.62, "r²SCAN": 1.34, "PBEsol": 1.92}], "agreement": {"margin": 0.05, "all methods": {"on_each_member's_sign": {"agree": 4, "disagree": 0}, "on_each_pair's_order": {"agree": 5, "disagree": 1}}, "LAK against HSE06": {"on_each_member's_sign": {"agree": 4, "disagree": 0}, "on_each_pair's_order": {"agree": 6, "disagree": 0}, "mean_difference": 0.07, "mean_absolute_difference_as_percent_of_the_mean_size": 14.2, "mean_absolute_difference_in_changes_between_members_as_percent_of_their_mean_size": 33.1}, "r²SCAN against HSE06": {"on_each_member's_sign": {"agree": 4, "disagree": 0}, "on_each_pair's_order": {"agree": 5, "disagree": 0, "too_close_to_tell": 1}, "mean_difference": 0.125, "mean_absolute_difference_as_percent_of_the_mean_size": 5.8, "mean_absolute_difference_in_changes_between_members_as_percent_of_their_mean_size": 9.9}, "PBEsol against HSE06": {"on_each_member's_sign": {"agree": 4, "disagree": 0}, "on_each_pair's_order": {"agree": 5, "disagree": 1}, "mean_difference": 0.102, "mean_absolute_difference_as_percent_of_the_mean_size": 18.7, "mean_absolute_difference_in_changes_between_members_as_percent_of_their_mean_size": 41.3}}}, {"quantity": "the shift of the electron barrier at the nearer interface, in eV", "methods_and_checks": ["Plane-wave PAW DFT, with waves that fade out about a cutoff of 510 eV and end at 561, a shifted 2×2×1 k-mesh and 0.2 eV of Gaussian smearing, extrapolated to none. The meta-GGA r²SCAN relaxed all the atoms, and so did the screened hybrid HSE06 for a defect that was put over 3.5 Å into the oxide. The other values, with the meta-GGA LAK's and the GGA PBEsol's, are single points on r²SCAN's structures. Each functional's last run had a search for lower electronic states, and a free spin unless a note says otherwise. A hybrid gives the oxide the widest gap of these, and is the least suited to the metal. Against 10 measured barriers for electrons, in stacks with stoichiometric interfaces, HSE06 was 1.34 eV off on average (42% of their size), mostly too low. That failed our check, as it did no better between like cases than predicting no change. Against 8 measured barriers for electrons, in stacks with oxidised interfaces, HSE06 was 0.80 eV off on average (25% of their size), mostly too low. That failed our check, as it did no better between like cases than predicting no change. A defect's shift of the barrier had the measured sign in 9 of 9 cases in HSE06, as a median over sites, though 7 of those medians were under 0.1 eV. No formation energy or size of a shift was checked. The cell is neutral, so any charge on the defect comes from the electrodes, whose Fermi level sets it. Every value is for this cell's 6.3 × 10¹³ defects per cm², with no correction to a lone defect. Inside the oxide that density favours smaller charges, lowers a positive defect's levels and raises a negative one's. No value has vibrations or temperature. The oxide's first layer at interface 1 is polarised the other way, which makes a head-to-head wall about 5 Å in, with an extra O atom. The Zr atoms at the head-to-head wall can trap electrons, which then count in the charge state of a defect beside them. The site lies in the electrode's outer plane at interface 1, where Ti121 had three N and three O."], "members": [{"member": "Al", "note": "In LAK, r²SCAN and PBEsol the oxide's inner atoms hold a little charge at the Fermi level, in the tails of the electrode's states or in states of their own. The clean oxide has filled states of its own in its gap, 1.1 eV under the Fermi level in r²SCAN. With a free spin HSE06 makes a false magnet of this electrode (0.19 μB on its average atom), so its values here have no spin.", "HSE06": -0.05, "LAK": -0.03, "r²SCAN": -0.04, "PBEsol": -0.02}, {"member": "La", "note": "In LAK, r²SCAN and PBEsol the oxide's inner atoms hold a little charge at the Fermi level, in the tails of the electrode's states or in states of their own. The clean oxide has filled states of its own in its gap, 1.1 eV under the Fermi level in r²SCAN. With a free spin HSE06 makes a false magnet of this electrode (0.19 μB on its average atom), so its values here have no spin.", "HSE06": 0.16, "LAK": 0.17, "r²SCAN": 0.13, "PBEsol": 0.1}, {"member": "Si", "note": "In LAK, r²SCAN and PBEsol the oxide's inner atoms hold a little charge at the Fermi level, in the tails of the electrode's states or in states of their own. The clean oxide has filled states of its own in its gap, 1.1 eV under the Fermi level in r²SCAN. With a free spin HSE06 makes a false magnet of this electrode (0.19 μB on its average atom), so its values here have no spin.", "HSE06": -0.07, "LAK": -0.04, "r²SCAN": -0.04, "PBEsol": -0.02}, {"member": "a vacancy", "note": "In LAK, r²SCAN and PBEsol the oxide's inner atoms hold a little charge at the Fermi level, in the tails of the electrode's states or in states of their own. The clean oxide has filled states of its own in its gap, 1.1 eV under the Fermi level in r²SCAN. With a free spin HSE06 makes a false magnet of this electrode (0.19 μB on its average atom), so its values here have no spin.", "HSE06": 0.15, "LAK": 0.11, "r²SCAN": 0.11, "PBEsol": 0.08}], "agreement": {"margin": 0.02, "all methods": {"on_each_member's_sign": {"agree": 2, "disagree": 0, "too_close_to_tell": 2}, "on_each_pair's_order": {"agree": 4, "disagree": 0, "too_close_to_tell": 2}}, "LAK against HSE06": {"on_each_member's_sign": {"agree": 4, "disagree": 0}, "on_each_pair's_order": {"agree": 4, "disagree": 0, "too_close_to_tell": 2}, "mean_difference": 0.005, "mean_absolute_difference_as_percent_of_the_mean_size": 23.3, "mean_absolute_difference_in_changes_between_members_as_percent_of_their_mean_size": 24.7}, "r²SCAN against HSE06": {"on_each_member's_sign": {"agree": 4, "disagree": 0}, "on_each_pair's_order": {"agree": 4, "disagree": 0, "too_close_to_tell": 2}, "mean_difference": -0.0075, "mean_absolute_difference_as_percent_of_the_mean_size": 25.6, "mean_absolute_difference_in_changes_between_members_as_percent_of_their_mean_size": 28.1}, "PBEsol against HSE06": {"on_each_member's_sign": {"agree": 2, "disagree": 0, "too_close_to_tell": 2}, "on_each_pair's_order": {"agree": 4, "disagree": 0, "too_close_to_tell": 2}, "mean_difference": -0.0125, "mean_absolute_difference_as_percent_of_the_mean_size": 48.8, "mean_absolute_difference_in_changes_between_members_as_percent_of_their_mean_size": 50.6}}}]}